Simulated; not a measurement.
{"formula": "Sc2Zr4In3", "space_group": "C2/m", "property": "relaxed structure and formation energy", "method": {"name": "r²SCAN", "program": "dft", "known_error": "On alloys and other crystals with few anions or none in our tests, it missed measured formation enthalpies by 0.05 eV per atom and volumes by 1.5% on average. Its competing phases and elements may have used any of our builds. Put on one zero, their energies agreed within 0.13 meV per atom in nine of ten, but about one magnetic run in fifty ended in another state."}, "notes": ["A learned potential took the relaxation's first steps, and DFT finished it. No distortion of lower symmetry was looked for, except any that an order of spins or orbitals brings, so the crystal may be unstable against one.", "The hull is built from a list of measured and predicted phases of these elements, in the same method. Most of those were relaxed by a learned potential and then loosely by DFT, which in a few left the potential's cell as it was.", "In our tests the cohesive energies of 22 transition metals missed by 0.4 eV per atom on average, and a compound carries its elements' errors in proportion.", "The states at the Fermi level are averaged over about 0.1 eV.", "A label such as Zr1 counts that element's sites, in the structure's order.", "The formation energy is relative to hcp Sc (ferromagnetic in r²SCAN, unlike the real metal; the moments lower that metal by about 40 meV per Sc atom), ω-Zr (lower in r²SCAN than its usual form) and tetragonal In.", "Our list of phases has no other structure of this formula, so none was compared."], "caution": "Some of these results are doubtful; see the notes after them.", "values": {"formation_energy_eV_per_atom": -0.312, "energy_above_hull_meV_per_atom": 83, "cohesive_energy_eV_per_atom": 4.54, "band_gap_eV": 0.0, "states_at_fermi_level_per_eV_per_atom": 0.7, "unenhanced_sommerfeld_coefficient_mJ_per_K2_per_mol_of_atoms": 1.65, "density_g_per_cm3": 6.49, "volume_Å3_per_atom": 22.73, "magnetic_order": "antiferromagnetic", "kind_of_order_is_decided_in_this_method": true, "net_moment_μB_per_formula_unit": 0.0, "dimensions_of_bonding": 3, "is_polar": false, "nearest_neighbours_Å": {"In–In": 2.95, "Sc–In": 2.99, "Zr–In": 3.03, "Zr–Zr": 3.05}, "neighbours": {"Sc": "5 In (2 at 2.99, 2 at 3.15 and 1 at 3.20 Å) and 7 Zr at 3.18 to 3.35 Å [cuboctahedron]", "Zr1": "6 In at 3.03 to 3.28 Å, 3 Zr (2 at 3.08 and 1 at 3.26 Å) and 3 Sc (1 at 3.18 and 2 at 3.29 Å) [cuboctahedron]", "Zr2": "4 Zr (2 at 3.05 and 2 at 3.08 Å), 4 In (1 at 3.11, 1 at 3.23 and 2 at 3.30 Å) and 4 Sc (1 at 3.21, 1 at 3.29 and 2 at 3.35 Å) [cuboctahedron]", "In1": "8 Zr (2 at 3.13, 2 at 3.23 and 4 at 3.30 Å) and 4 Sc at 3.15 Å [cuboctahedron]", "In2": "3 In (1 at 2.95 and 2 at 3.56 Å), 3 Sc (2 at 2.99 and 1 at 3.20 Å) and 6 Zr at 3.03 to 3.28 Å"}, "lowest_mixture_of_other_formulas": [{"formula": "Zr3In", "space_group": "Pm-3m", "share_of_atoms": 0.571, "formation_energy_eV_per_atom": -0.298, "structure_is_from": "the Materials Project"}, {"formula": "ScIn", "space_group": "P4/mmm", "share_of_atoms": 0.286, "formation_energy_eV_per_atom": -0.556, "structure_is_from": "the Materials Project"}, {"formula": "Sc5ZrIn3", "space_group": "P6_3/mcm", "share_of_atoms": 0.143, "formation_energy_eV_per_atom": -0.462, "structure_is_from": "Alexandria"}], "energy_above_that_mixture_meV_per_atom": 83}, "structure": {"cell": {"a": 10.636, "b": 4.541, "c": 9.506, "beta": 116.98}, "sites": [["Sc", "4i", 0.321, 0, 0.7639], ["Zr", "4i", 0.0071, 0, 0.3323], ["Zr", "4i", 0.3354, 0, 0.1083], ["In", "2a", 0, 0, 0], ["In", "4i", 0.3457, 0, 0.4404]], "relaxed_in": "r²SCAN", "before_relaxation": {"source": "a calculated one from the Alexandria database", "space_group": "C2/m", "cell": {"a": 10.593, "b": 4.372, "c": 9.589, "beta": 113.25}, "sites": [["Sc", "4i", 0.3251, 0, 0.7679], ["Zr", "4i", 0.0044, 0, 0.3327], ["Zr", "4i", 0.3344, 0, 0.1066], ["In", "2a", 0, 0, 0], ["In", "4i", 0.3409, 0, 0.4408]]}}, "notes_on_the_results": {"notes": ["DFT often gives a metal weak moments that the real one lacks, so this one's may not be real."]}, "run_times": {"relaxation_and_ground_state": ["The learned potential PET-MAD, first guess at the structure, which DFT may not use (9 atoms): 16 s on 4 vCPUs (Intel Xeon).", "r²SCAN single point, 2 runs (9 atoms): 12 s (192 k-points, light settings) and 24 s (64 k-points, spin-polarised) on 4 vCPUs (AMD EPYC).", "r²SCAN single point, 18 runs (spin-polarised): from 9 s (9 atoms, 192 k-points, light settings) to 2.8 min (18 atoms, 98 k-points, light settings) on 16 vCPUs, summing to 16 min.", "r²SCAN relaxation, 4 runs (spin-polarised): from 44 s (18 atoms, 120 k-points, 6 steps) to 55 s (9 atoms, 240 k-points, 7 steps) on 16 vCPUs, summing to 3.4 min.", "r²SCAN single point with band energies (18 atoms, 256 k-points, bands at 168 k-points, spin-polarised): 97 s on 16 vCPUs (Intel Xeon).", "Together these used 5.7 vCPU-hours."]}}